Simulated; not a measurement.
{"material": "amorphous B₆₀C₁₇N₁₅H₈ at 2.468 g/cm³", "nominal_atomic_percent": {"B": 60.0, "C": 17.0, "H": 8.0, "N": 15.0}, "how_its_cells_were_made": "Learned potentials (NEPs) cooled 6 melts of about 106 atoms (starting temperature 3700 to 4000 K) at 8.4 to 130 K/ps, at the stated density. Of several coolings of each, the amorphous one of lowest energy was annealed by the learned potential PET-MAD. The amorphous ones were 6 from NEP89. VASP, in r²SCAN+rVV10 without spin, then relaxed each glass's atoms at 0 K. Springs hindered gas molecules from forming while it was hot. The density is an input. So fast a quench leaves far more dangling bonds than a real film has, and the composition may really crystallise or unmix.", "cell": "Number 6 of 6. One cell's values scatter about the glass's.", "atoms_in_the_cell": {"B": 65, "C": 18, "H": 9, "N": 16}, "structure": {"method": "A learned potential's quench, last relaxed in r²SCAN+rVV10 by our DFT code.", "cubic_cell_side_angstrom": 9.186, "positions_angstrom": {"B": [[0.36, 7.02, 7.02], [4.34, 3.01, 6.05], [3.34, 5.88, 7.34], [4.96, 7.11, 4.2], [7.33, 3.79, 7.79], [1.91, 7.84, 7.24], [8.33, 3.45, 2.17], [8.15, 5.18, 8.76], [4.94, 2.28, 3.05], [0.88, 5.39, 6.88], [1.53, 1.31, 2.7], [7.44, 8.61, 2.16], [6.59, 0.57, 4.85], [4.33, 7.79, 5.85], [5.77, 3.6, 1.43], [0.57, 8.97, 3.68], [1.11, 4.63, 3.77], [7.19, 6.58, 8.59], [1.49, 0.46, 7.19], [5.15, 0.04, 3.75], [3.67, 4.76, 4.35], [5.93, 6.37, 7.45], [7.79, 1.07, 1.53], [9.03, 4.54, 0.86], [2.59, 8.56, 4.04], [8.43, 8.13, 6.36], [9.04, 2.39, 4.38], [6.69, 6.85, 4.78], [8.45, 8.05, 8.02], [4.65, 4.09, 8.53], [1.91, 8.35, 1.48], [0.81, 2.18, 0.43], [0.36, 0.11, 8.69], [1.9, 8.8, 8.56], [0.96, 3.54, 2.0], [6.99, 8.33, 5.65], [1.11, 6.06, 1.94], [2.2, 3.95, 8.37], [3.28, 3.04, 1.25], [6.83, 8.39, 8.63], [5.36, 4.82, 6.4], [7.56, 5.78, 1.15], [8.53, 7.15, 1.76], [6.52, 2.32, 3.65], [9.02, 4.07, 7.88], [5.19, 5.85, 2.28], [0.85, 8.42, 6.05], [2.92, 1.31, 6.88], [6.25, 1.94, 0.9], [9.03, 0.47, 6.85], [5.14, 2.35, 7.46], [8.79, 6.53, 3.71], [7.4, 0.99, 8.98], [7.97, 4.86, 5.57], [6.63, 7.43, 0.92], [0.75, 7.57, 8.71], [6.84, 2.01, 7.76], [7.63, 1.23, 6.29], [6.75, 2.78, 6.22], [0.8, 2.1, 7.01], [6.85, 8.3, 3.87], [4.1, 0.54, 0.12], [6.08, 3.15, 8.78], [2.11, 3.07, 5.22], [6.47, 0.01, 0.91]], "C": [[6.39, 4.98, 1.97], [5.13, 0.81, 1.23], [5.79, 7.16, 6.04], [3.13, 7.16, 6.55], [0.85, 7.31, 1.09], [9.18, 3.64, 3.37], [1.9, 2.34, 1.62], [7.44, 2.03, 4.88], [7.18, 2.39, 2.21], [0.14, 4.29, 6.14], [8.44, 8.04, 3.19], [8.9, 1.11, 0.48], [4.16, 5.94, 3.42], [4.07, 8.4, 4.47], [4.73, 5.43, 7.78], [6.8, 4.33, 6.41], [4.07, 1.23, 7.92], [0.97, 2.97, 8.3]], "H": [[5.4, 0.85, 5.0], [4.82, 6.55, 0.4], [4.57, 7.76, 1.55], [3.27, 6.46, 3.04], [2.6, 6.8, 5.65], [3.41, 7.81, 0.06], [3.42, 1.97, 8.5], [6.75, 4.71, 2.97], [5.87, 8.5, 7.93]], "N": [[3.13, 2.26, 5.81], [1.42, 8.43, 4.75], [0.7, 2.92, 5.74], [3.39, 3.71, 9.16], [5.16, 6.98, 1.28], [0.52, 1.27, 3.68], [4.75, 0.89, 2.66], [2.2, 5.06, 7.49], [2.36, 4.14, 4.31], [7.8, 5.93, 4.61], [4.5, 4.27, 5.39], [1.2, 4.81, 1.3], [0.91, 6.02, 3.39], [2.99, 8.68, 0.39], [4.45, 3.22, 2.08], [1.95, 9.04, 2.71]]}}, "density": {"method": "It's an input.", "g_per_cm3": 2.47}, "pressure": {"method": "The static pressure at that density, in r²SCAN+rVV10 by our DFT code.", "known_error": "It was within 1.5 GPa of VASP's in 19 films. It depends on the quench, and isn't a prediction of a deposited film's stress.", "gpa": 8.7}, "thermal_conductivity": {"method": "Calculated by the harmonic theory of Allen and Feldman, in r²SCAN+rVV10 without spin, by our plane-wave PAW DFT code. That relaxed the cell's atoms again at its volume, to 0.003 eV/Å, and found its force constants by perturbation theory, at 500 eV and the k-point (¼, ¼, ¼). They were interpolated to 4×4×4 wavevectors, with the long-ranged forces of the Born charges. A mode's diffusivity sums its couplings to the others by the heat flux, and we gave that sum's delta function a Gaussian's standard deviation of 2.2 meV, which is four spacings of the lower half of the modes. The modes have Bose–Einstein statistics, and the structure is frozen at every temperature. Anharmonicity, the long free paths of sound waves, any electrons' heat and a film's interfaces are left out.", "known_error": "It failed its check, and can read far too low. For 17 films of silicon nitride, silicon and carbon at room temperature, it gave a median 0.7 of the measured value, and 0.4 to 1.0 for eight in ten. It told them apart no better than one constant does. Hydrogenated silicon came out at a third of the measured value, and a bulk diamond-like carbon at under a tenth. Three carbon films read 0.8 to 1.5 at room temperature, and 0.4 to 0.9 at 100 K.", "cautions": ["Some of these results are doubtful; see the notes after them."], "at_300_k_w_per_m_k": 1.65, "along_x_y_and_z_at_300_k_w_per_m_k": [1.72, 1.61, 1.64], "by_temperature_w_per_m_k": {"100 K": 0.455, "150 K": 0.814, "200 K": 1.15, "250 K": 1.43, "300 K": 1.65, "400 K": 1.98, "500 K": 2.18, "600 K": 2.32}, "notes_on_the_results": {"cautions": ["In this cell, halving or doubling the Gaussian changes the value at 100 K by 24%."]}}, "dielectric_response": {"method": "Perturbation theory in r²SCAN+rVV10 by our DFT code, on a shifted 2×2×2 mesh, with the ions' part from the harmonic modes at Γ. One soft mode can dominate that part in a cell.", "known_error": "These weren't checked against measurements, and defect levels in a quenched cell's gap can inflate them. In 16 cells the electronic constant was a median 7% above that of a method in VASP, and the static one 11%.", "electronic_dielectric_constant": 9.02, "static_dielectric_constant": 13.0, "mean_born_charges_e": {"B": 1.03, "C": -1.75, "H": 0.12, "N": -2.28}}, "run_times": ["r²SCAN+rVV10 relaxation, perturbation theory with a field and Allen–Feldman sums in our DFT code (108 atoms): 468 s on 16 vCPUs (AMD EPYC)."]}